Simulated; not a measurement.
{"formula": "Sc4PtAl3", "space_group": "P4/mmm", "property": "relaxed structure and formation energy", "method": {"name": "r²SCAN", "program": "dft", "known_error": "On alloys and other crystals with few anions or none in our tests, it missed measured formation enthalpies by 0.05 eV per atom and volumes by 1.5% on average. Its competing phases and elements may have used any of our builds. Put on one zero, their energies agreed within 0.13 meV per atom in nine of ten, but about one magnetic run in fifty ended in another state."}, "notes": ["A learned potential took the relaxation's first steps, and DFT finished it. No distortion of lower symmetry was looked for, except any that an order of spins or orbitals brings, so the crystal may be unstable against one.", "The values with spin–orbit coupling rest on a further run, with no atom moved. All the others leave it out.", "The hull is built from a list of measured and predicted phases of these elements, in the same method. Most of those were relaxed by a learned potential and then loosely by DFT, which in a few left the potential's cell as it was.", "In our tests the cohesive energies of 22 transition metals missed by 0.4 eV per atom on average, and a compound carries its elements' errors in proportion.", "The states at the Fermi level are averaged over about 0.1 eV.", "A label such as Sc1 counts that element's sites, in the structure's order.", "The formation energy is relative to hcp Sc (ferromagnetic in r²SCAN, unlike the real metal; the moments lower that metal by about 40 meV per Sc atom), fcc Pt and fcc Al.", "Our list of phases has no other structure of this formula, so none was compared."], "structure": {"cell": {"a": 3.392, "c": 13.065}, "sites": [["Sc", "2g", 0, 0, 0.1169], ["Sc", "2g", 0, 0, 0.372], ["Pt", "1c", 0.5, 0.5, 0], ["Al", "1d", 0.5, 0.5, 0.5], ["Al", "2h", 0.5, 0.5, 0.2451]], "relaxed_in": "r²SCAN", "before_relaxation": {"source": "a calculated one from the Alexandria database", "space_group": "P4/mmm", "cell": {"a": 3.397, "c": 13.125}, "sites": [["Sc", "2g", 0, 0, 0.1176], ["Sc", "2g", 0, 0, 0.3719], ["Pt", "1c", 0.5, 0.5, 0], ["Al", "1d", 0.5, 0.5, 0.5], ["Al", "2h", 0.5, 0.5, 0.2453]]}}, "values": {"formation_energy_eV_per_atom": -0.69, "energy_above_hull_meV_per_atom": 37, "cohesive_energy_eV_per_atom": 4.76, "band_gap_eV": 0.0, "states_at_fermi_level_per_eV_per_atom": 0.36, "unenhanced_sommerfeld_coefficient_mJ_per_K2_per_mol_of_atoms": 0.85, "density_g_per_cm3": 5.04, "volume_Å3_per_atom": 18.79, "magnetic_order": "none", "formation_energy_with_spin_orbit_eV_per_atom": -0.684, "band_gap_with_spin_orbit_eV": 0.0, "states_at_fermi_level_with_spin_orbit_per_eV_per_atom": 0.36, "dimensions_of_bonding": 3, "is_polar": false, "nearest_neighbours_Å": {"Sc–Pt": 2.84, "Sc–Al": 2.92}, "neighbours": {"Sc1": "4 Pt at 2.84 Å, 4 Al at 2.93 Å and 6 Sc (1 at 3.06, 1 at 3.33 and 4 at 3.39 Å)", "Sc2": "8 Al at 2.92 Å and 6 Sc (1 at 3.33, 1 at 3.34 and 4 at 3.39 Å)", "Pt": "8 Sc at 2.84 Å and 2 Al at 3.20 Å", "Al1": "8 Sc at 2.92 Å", "Al2": "8 Sc (4 at 2.92 and 4 at 2.93 Å) and 1 Pt at 3.20 Å"}, "shortest_distances_of_other_pairs_Å": {"Al–Al": 3.33, "Pt–Pt": 3.39}, "lowest_mixture_of_other_formulas": [{"formula": "ScAl", "space_group": "Pbam", "share_of_atoms": 0.625, "formation_energy_eV_per_atom": -0.479, "structure_is_from": "OQMD"}, {"formula": "Sc2Pt", "space_group": "Pnma", "share_of_atoms": 0.188, "formation_energy_eV_per_atom": -1.047, "structure_is_from": "the Materials Project"}, {"formula": "ScPtAl", "space_group": "Pnma", "share_of_atoms": 0.188, "formation_energy_eV_per_atom": -1.232, "structure_is_by_analogy": true}], "energy_above_that_mixture_meV_per_atom": 37}, "notes_on_the_results": {"notes": ["The relaxed crystal is itself among the listed phases, one from Alexandria.", "No lower state came from starting with parallel spins."]}, "run_times": {"relaxation_and_ground_state": ["The learned potential PET-MAD, first guess at the structure, which DFT may not use (8 atoms): 12 s on 4 vCPUs (AMD EPYC).", "r²SCAN single point, 5 runs (8 atoms): from 7 s (64 k-points, spin-polarised) to 15 s (576 k-points) on 4 vCPUs (AMD EPYC), summing to 56 s.", "r²SCAN relaxation (8 atoms, 256 k-points, 5 steps): 15 s on 4 vCPUs (AMD EPYC).", "r²SCAN single point with band energies (8 atoms, 288 k-points, bands at 162 k-points): 11 s on 4 vCPUs (AMD EPYC).", "r²SCAN single point with density of states (8 atoms, 144 k-points, 1,152-point k-mesh for the density of states): 11 s on 4 vCPUs (AMD EPYC).", "r²SCAN+SOC single point with density of states (8 atoms, 144 k-points, 1,152-point k-mesh for the density of states): 13 s on 16 vCPUs (AMD EPYC).", "Together these used 10 vCPU-minutes."]}}